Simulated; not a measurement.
{"formula": "InGaTe3", "space_group": "P2_1/c", "property": "Bader charges", "method": {"name": "r²SCAN+rVV10, with Bader's analysis of the density", "program": "our DFT code", "known_error": "In our tests on over 100 crystals, our DFT code's and VASP's mean charges of an element differed by 0.01 e in the median, and by about 0.3 e at most, in perchlorates, where our DFT code's match a calculation with all the electrons."}, "notes": ["Sites are numbered by element in the order of the structure's list, and are given only where an element's atoms differ by 0.05 e or more.", "A Bader charge is not an oxidation state: in a salt it's usually smaller, and in an alloy it also counts how the atoms share the space.", "Our own script averages the atoms' charges, and gives any maximum of the density on a bond between two like atoms of a non-metal or metalloid to those atoms.", "The values leave out spin–orbit coupling.", "The remaining notes are on the crystal's structure and ground state.", "Without spin–orbit coupling, a narrow gap in r²SCAN+rVV10 of a compound of Sb, Te, Hg or Tl can be too wide as well as too narrow.", "With spin–orbit coupling a gap in r²SCAN+rVV10 is usually too narrow, so it needn't be nearer the real one than the gap without."], "caution": "The crystal's structure or ground state is in some doubt; see the notes after the results.", "structure": {"cell": {"a": 7.442, "b": 8.092, "c": 13.359, "beta": 123.35}, "sites": [["In", "4e", 0.076, 0.246, 0.499], ["Ga", "4e", 0.2839, 0.536, 0.8562], ["Te", "4e", 0.0988, 0.0455, 0.6795], ["Te", "4e", 0.2782, 0.551, 0.6602], ["Te", "4e", 0.4425, 0.2477, 0.4792]], "relaxed_in": "r²SCAN+rVV10", "starting_structure": "a calculated one from the Alexandria database"}, "values": {"mean_charges_e": {"In": 0.87, "Ga": 0.68, "Te": -0.52}, "charges_of_unlike_sites_e": {"Te1": -0.55, "Te2": -0.54, "Te3": -0.47}, "mean_basin_volumes_Å3": {"In": 22.6, "Ga": 18.0, "Te": 42.5}}, "ground_state": {"method": "r²SCAN+rVV10", "program": "our DFT code", "energy_above_hull_meV_per_atom": 37, "magnetic_order": "none"}, "notes_on_the_results": {"notes": ["The remaining notes are on the crystal's structure and ground state.", "The ground state's band edges weren't searched for again with spin–orbit coupling, so its gap with that may be too wide."]}, "run_times": {"this_property": ["Our DFT code, r²SCAN+rVV10 single point with Bader charges (20 atoms, 60 k-points): 31 s on 16 vCPUs (AMD EPYC)."]}}